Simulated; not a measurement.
{"formula": "ScP3O9", "space_group": "Cc", "property": "effective masses", "method": {"name": "r²SCAN without spin–orbit coupling or phonons, as the bare bands' conductivity masses, averaged over each edge's carriers at 300 K", "program": "The DFT code and BoltzTraP2 26.3.1"}, "notes": ["A carrier's mass is the harmonic mean over directions.", "The distance to the next band is the least at one k-point, among the states within 0.1 eV of the edge.", "A density-of-states mass gives the effective density of states at 300 K, and can lie under the conductivity mass where a band isn't parabolic.", "The remaining notes are on the crystal's structure and ground state.", "The gap in r²SCAN is typically 20 to 30% too narrow, by our tests."], "caution": "Some of these results are doubtful; see the notes after them.", "values": {"electron_mass_mₑ": 17, "electron_masses_by_direction_mₑ": {"along c": 9.8, "along b": 25, "normal to the bc plane": 27}, "electron_density_of_states_mass_mₑ": 9.2, "effective_density_of_conduction_states_at_300_K_per_cm3": 7.1e+20, "conduction_bottom_at": "Γ", "distance_to_the_next_conduction_band_eV": 0.0, "hole_mass_mₑ": 9.7, "hole_masses_by_direction_mₑ": {"at 13° from a": 6.1, "at 13° from the normal to the ab plane": 8.5, "along b": 37}, "hole_density_of_states_mass_mₑ": 11, "effective_density_of_valence_states_at_300_K_per_cm3": 8.6e+20, "valence_top_at": "Γ", "distance_to_the_next_valence_band_eV": 0.0}, "structure": {"cell": {"a": 13.586, "b": 19.591, "c": 9.725, "beta": 127.08}, "sites": [["Sc", "4a", 0, 0.0776, 0], ["Sc", "4a", 0.0018, 0.4105, 0.0005], ["Sc", "4a", 0.4828, 0.2566, 0.9633], ["P", "4a", 0.1369, 0.1952, 0.3073], ["P", "4a", 0.1372, 0.1364, 0.8193], ["P", "4a", 0.1474, 0.4715, 0.8343], ["P", "4a", 0.2252, 0.3585, 0.7035], ["P", "4a", 0.2547, 0.3102, 0.2576], ["P", "4a", 0.2642, 0.0246, 0.776], ["P", "4a", 0.3432, 0.1371, 0.6508], ["P", "4a", 0.349, 0.1998, 0.1482], ["P", "4a", 0.3552, 0.469, 0.6674], ["O", "4a", 0.0312, 0.2185, 0.3036], ["O", "4a", 0.0449, 0.1048, 0.8358], ["O", "4a", 0.0551, 0.4612, 0.8678], ["O", "4a", 0.0905, 0.1692, 0.6523], ["O", "4a", 0.1068, 0.161, 0.1493], ["O", "4a", 0.1253, 0.4724, 0.2157], ["O", "4a", 0.1305, 0.3108, 0.57], ["O", "4a", 0.1342, 0.3329, 0.0977], ["O", "4a", 0.1459, 0.0072, 0.133], ["O", "4a", 0.1607, 0.4009, 0.7679], ["O", "4a", 0.2161, 0.1443, 0.4644], ["O", "4a", 0.2159, 0.1906, 0.9692], ["O", "4a", 0.2326, 0.2558, 0.3594], ["O", "4a", 0.2414, 0.0819, 0.8702], ["O", "4a", 0.2517, 0.4121, 0.6056], ["O", "4a", 0.281, 0.4775, 0.0143], ["O", "4a", 0.3237, 0.0637, 0.6995], ["O", "4a", 0.3301, 0.2707, 0.2066], ["O", "4a", 0.3407, 0.3626, 0.3836], ["O", "4a", 0.3435, 0.3301, 0.8555], ["O", "4a", 0.3534, 0.1892, 0.7702], ["O", "4a", 0.3619, 0.02, 0.4164], ["O", "4a", 0.3753, 0.1457, 0.2737], ["O", "4a", 0.3881, 0.4996, 0.3296], ["O", "4a", 0.4423, 0.2114, 0.1171], ["O", "4a", 0.4462, 0.1334, 0.6371], ["O", "4a", 0.4595, 0.4425, 0.6715]], "relaxed_in": "r²SCAN", "starting_structure": "a calculated one from the Materials Project"}, "ground_state": {"method": "r²SCAN", "program": "dft", "energy_above_hull_meV_per_atom": 0, "magnetic_order": "none"}, "notes_on_the_results": {"on_the_method": {"known_error": "We have no test on bands as narrow as its electrons' and holes', whose masses depend strongly on the functional, and whose real carriers often hop as small polarons."}}, "run_times": {"this_property": ["r²SCAN single point with band energies, 6 runs (78 atoms, 12 k-points): from 18 s (bands at 1 k-point) to 8.7 min (bands at 320 k-points) on 16 vCPUs (AMD EPYC), summing to 27 min.", "BoltzTraP2, band interpolation and Boltzmann transport (78 atoms, 36 bands, 248 irreducible k-points): 7 s on 4 vCPUs (AMD EPYC).", "Together these used 7.3 vCPU-hours."]}}